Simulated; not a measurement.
{"formula": "ZrTe2", "space_group": "R-3m", "property": "electric field gradients and quadrupole couplings", "method": {"name": "r²SCAN+rVV10", "program": "dft", "known_error": "In our tests on 74 crystals, 83 quadrupole couplings of various elements lay typically 10% from the measured ones, and within 25% four times in five, though small ones can be far off."}, "notes": ["The gradients are for atoms at rest. Vzz is the tensor's principal value of largest size. A coupling is the size of eQVzz/h, for the isotope's tabulated quadrupole moment Q (Stone, IAEA, INDC(NDS)-0833, 2021).", "Spin–orbit coupling is left out, which can move the gradients at and beside Te. In our tests it moved some heavy elements' by next to nothing, and Bi's in Bi₂Se₃ by over half."], "caution": "Some of these results are doubtful; see the notes after them.", "values": {"sites": {"Zr": {"Vzz_1e21_V_per_m2": -4.32, "asymmetry": 0.0, "Vzz_axis": "along c", "isotope": "91Zr", "quadrupole_coupling_size_MHz": 18.4, "highest_NQR_line_MHz": 5.51}, "Te": {"Vzz_1e21_V_per_m2": -4.21, "asymmetry": 0.0}}}, "structure": {"cell": {"a": 3.989, "c": 20.943}, "sites": [["Zr", "3a", 0, 0, 0], ["Te", "6c", 0, 0, 0.2487]], "relaxed_in": "r²SCAN+rVV10", "starting_structure": "a calculated one from the Alexandria database"}, "ground_state": {"method": "r²SCAN+rVV10", "program": "dft", "energy_above_hull_meV_per_atom": 15, "magnetic_order": "none"}, "notes_on_the_results": {"notes": ["At Te, a coarser mesh of k-points may change the gradient by up to a quarter, or by 0.04 × 10²¹ V/m² where it is small.", "The remaining notes are on the crystal's structure and ground state.", "The crystal's relaxation began in space group C2/m with 3 atoms in the primitive cell, and ended within 0.03 Å of the higher symmetry of space group R-3m.", "The crystal lies 15 meV per atom above another structure of this formula, one from the Materials Project in space group P-3m1.", "Spin–orbit coupling takes the ground state's density of states at the Fermi level from 0.19 to 0.23 per eV per atom."]}, "run_times": {"this_property": ["r²SCAN+rVV10 single point with electric field gradients, 2 runs (3 atoms): 16 s (4,410 k-points) and 34 s (10,192 k-points) on 16 vCPUs (AMD EPYC)."]}}